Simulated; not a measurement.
{"formula": "Ba2AlSn2", "space_group": "C2/m", "property": "orbital make-up of the electronic states", "method": {"name": "r²SCAN, with Löwdin's projections of the states", "program": "our DFT code", "known_error": "In our tests on 61 crystals, our DFT code and VASP agreed within 0.05 eV on a centre and 1 point on a share nine times in ten, but another choice of orbitals often changes a share by 10 to 60% of itself, and typically moves a centre by 0.1 eV, or by 0.3 for an early metal's d and 0.7 for a metal's p."}, "notes": ["Our DFT code projects the states on free atoms' orbitals, made orthogonal by Löwdin's method, and our own script averages over energy, so counts and shares are approximate.", "A shell's centre is the mean energy of the middle 80% of its filled states, over all its element's atoms, and its marks are the means around their 10% and 90% points. Its count includes its share of the bonds, so a formally empty shell has one too.", "Energies are from the Fermi level, and states are counted down to −17 eV. A shell may have gaps between its marks, so its centre is a mean and needn't be a level. Weight in a distant band can pull a mark far out, and the centre too.", "Densities of states are of both spins, and are converged to about 5%, except beside narrow peaks and in dips. Those at the Fermi level are averaged over about 0.1 eV, so beside a steep edge they take in its tail.", "The rest of the states lies in shells that aren't named, such as most elements' outer s, or in no orbital, as between the atoms. Most metals' empty p shells aren't projected on, so their neighbours' counts and shares take in part of that weight.", "The empty d shell of Ba is projected on for the shares, and not for the counts.", "The d shell of Ba is wide enough to take in part of the neighbours' states, so its weight at the Fermi level can be too high.", "These states are calculated without spin–orbit coupling, which would split Ba 5p and Sn 5p."], "values": {"filled_shells": {"Ba 5p": {"electrons_per_atom": 6.0, "centre_eV": -14.08, "lower_mark_eV": -14.4, "upper_mark_eV": -13.9}, "Al 3p": {"electrons_per_atom": 2.5, "centre_eV": -2.89, "lower_mark_eV": -8.0, "upper_mark_eV": -0.7}, "Sn 5s": {"electrons_per_atom": 1.5, "centre_eV": -7.31, "lower_mark_eV": -8.9, "upper_mark_eV": -4.0}, "Sn 5p": {"electrons_per_atom": 3.5, "centre_eV": -1.92, "lower_mark_eV": -5.1, "upper_mark_eV": -0.6}}, "states_at_the_fermi_level_per_eV_per_atom": 0.45, "mean_states_per_eV_per_atom_in_ranges_from_the_fermi_level": {"−1.5 to 0 eV": 0.57, "−0.3 to 0 eV": 0.39, "0 to 0.3 eV": 0.53, "0 to 1.5 eV": 0.57}, "shares_at_the_fermi_level_percent": {"Ba 5d": 43, "Sn 5p": 35, "Al 3p": 15, "Sn 5s": 2, "the rest": 6}, "states_at_the_fermi_level_per_eV_per_atom_of_its_element": {"Ba 5d": 0.48, "Al 3p": 0.33, "Sn 5s": 0.02, "Sn 5p": 0.39}}, "structure": {"cell": {"a": 13.147, "b": 4.63, "c": 12.56, "beta": 108.87}, "sites": [["Ba", "4i", 0.0888, 0, 0.4065], ["Ba", "4i", 0.3058, 0, 0.8609], ["Al", "4i", 0.4193, 0, 0.1827], ["Sn", "4i", 0.0385, 0, 0.9045], ["Sn", "4i", 0.3502, 0, 0.3571]], "relaxed_in": "r²SCAN", "starting_structure": "a calculated one from the Alexandria database"}, "ground_state": {"method": "r²SCAN", "program": "our DFT code", "energy_above_hull_meV_per_atom": 64, "magnetic_order": "none"}, "notes_on_the_results": {"notes": ["Within 1.5 eV of the Fermi level the density of states, per eV and atom and averaged over about 0.1 eV, is highest (1.07) at the lower end of that range. Within 1.5 eV of the Fermi level it is lowest (0.35) at −0.30 eV."]}, "run_times": {"this_property": ["Our DFT code, r²SCAN single point with density of states, 2 runs (10 atoms, 9×9×9 k-mesh, 16×16×16 k-mesh for the density of states): 4.6 to 7.3 min each on 16 vCPUs (Intel Xeon).", "Of these, the runs added for the analysis of the shells (methods run: r²SCAN) used 1.9 vCPU-hours.", "Of these, the runs added for the analysis of the Fermi level (methods run: r²SCAN) used 73 vCPU-minutes.", "A calculation may also rest on runs that weren't added for it."]}}